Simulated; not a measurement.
{"material": "amorphous Al₄₅Si₂₈Zr₁₅Sr₁₂ oxide", "family": "silicate glasses and oxynitrides", "design": {"base": "Al", "second": "Zr", "second_percent": 15, "third": "Si", "third_percent": 28, "fourth": "Sr", "fourth_percent": 12, "nitrogen": 0}, "nominal_atomic_percent": {"Al": 16.95, "O": 62.34, "Si": 10.55, "Sr": 4.52, "Zr": 5.65}, "method": "One cell of this glass, which learned potentials quenched from the melt and DFT then relaxed. One cell's values scatter about the glass's. Springs kept the hot anions from pairing. So fast a quench leaves more disorder than a real glass has, and the composition may really crystallise or unmix. VASP then calculated the cells in r²SCAN+rVV10 at one k-point, without spin. A cell counts as relaxed if no force is over 0.15 eV/Å. A learned potential proposes how the ions follow a strain or a field, and directions in which it slides are pinned. That can leave one cell's modulus a fifth too high. The moduli are Voigt's averages, an upper bound. Neighbours are counted within 1.32 times the cation's usual distance to its three nearest anions, and their means are over the cations. The mean bond length averages each kind of bond's median. The formation energy is from the elements' crystals and molecules, whose runs had their own cutoff and k-meshes, with no correction. The electrons' responses are plain r²SCAN's. The spectrum is of independent electrons on a finer mesh, with the empty bands raised by HSE06's shift. Tauc's line is fitted where α is 30,000 to 200,000 per cm, and no gap is given where it ends well below the cells' lowest transitions. The index is at 633 nm, from ε∞ in a finite field, with that spectrum's dispersion.", "check_against_measurements": {"summary": "Against measurements on dense films and bulk glasses of oxides and oxynitrides, this method's mean error, and its root-mean-square error in a change, were: density 1% low and 5% (45 cases); Young's modulus 18% low and 21% (29 cases); index 1% high and 3% (34 cases); dielectric constant κ 3% low and 37% (76 cases); Tauc gap 13% low and 23% (31 cases, and 1 with no value). Over amorphous materials of all sorts, they were 1% high and 2% for 50 bond lengths, and 1% high and 13% for 53 coordination numbers. No formation energy or thermal conductivity was compared.", "properties": {"density": {"bar": "met", "least_change_taken_as_resolved": "12%"}, "Young's modulus": {"bar": "missed, with an error in a change of 21% (23% among films), against a bar of 11% and 64% for predicting no change", "least_change_taken_as_resolved": "26%"}, "refractive index": {"bar": "missed, with an error in a change of 4.1% among films, against a bar of 3.5% and 19% for predicting no change", "least_change_taken_as_resolved": "7%"}, "dielectric constant κ": {"bar": "missed, with an error in a change of 37% (45% among films), against a bar of 15% and 90% for predicting no change", "least_change_taken_as_resolved": "45%"}, "Tauc gap": {"bar": "missed, with an error in a change of 23%, against a bar of 9% and 39% for predicting no change", "least_change_taken_as_resolved": "26%"}, "mean bond length": {"bar": "missed, with an error in a change of 2.7% among films, against a bar of 2% and 22% for predicting no change", "least_change_taken_as_resolved": "4%"}, "mean coordination number": {"bar": "missed, with an error in a change of 13% (15% among films), against a bar of 10% and 69% for predicting no change", "least_change_taken_as_resolved": "17%"}}}, "atoms_in_the_cell": {"Al": 16, "O": 61, "Si": 10, "Sr": 5, "Zr": 6}, "density_g_per_cm3": 3.503, "youngs_modulus_gpa": 87.16, "mean_coordination": 5.0, "mean_bond_length_angstrom": 2.002, "formation_energy_ev_per_atom": -3.229, "bulk_modulus_gpa": 67.365, "shear_modulus_gpa": 33.931, "failures": [], "structure_from_the_learned_potential": {"cubic_cell_side_angstrom": 10.848, "positions_angstrom": {"Al": [[4.472, 6.825, 4.84], [9.302, 6.065, 2.451], [4.849, 8.79, 7.123], [2.898, 3.486, 7.918], [6.97, 2.168, 4.558], [0.094, 4.116, 0.592], [6.197, 8.437, 0.993], [4.107, 4.84, 10.238], [7.074, 5.224, 3.776], [8.496, 5.462, 8.217], [1.797, 5.448, 6.426], [0.325, 2.444, 6.402], [3.313, 1.817, 10.542], [2.033, 1.87, 2.391], [1.468, 10.313, 3.385], [4.873, 3.016, 2.159]], "O": [[7.853, 3.622, 4.012], [3.11, 5.838, 5.357], [5.628, 1.961, 3.463], [5.096, 10.538, 7.235], [8.549, 6.383, 4.253], [6.497, 3.389, 1.219], [4.503, 1.726, 0.932], [8.644, 6.876, 6.818], [10.58, 5.127, 3.248], [9.981, 7.597, 1.991], [9.818, 10.044, 0.872], [8.818, 1.219, 9.771], [7.7, 8.772, 5.19], [10.002, 2.52, 7.713], [7.611, 8.898, 1.915], [6.245, 2.399, 6.122], [5.952, 1.599, 8.774], [4.332, 4.339, 7.331], [10.31, 2.605, 4.94], [0.621, 3.01, 1.833], [4.576, 8.452, 5.429], [9.512, 9.703, 3.439], [1.225, 7.405, 9.104], [6.657, 8.884, 10.212], [10.227, 5.841, 8.674], [3.439, 8.279, 7.94], [3.945, 6.92, 3.101], [3.184, 3.048, 2.898], [5.056, 9.64, 1.616], [8.796, 8.764, 8.604], [7.579, 5.773, 2.16], [5.377, 4.811, 3.226], [6.29, 6.402, 5.084], [1.136, 9.512, 4.88], [2.983, 0.355, 3.107], [7.475, 4.665, 7.09], [1.847, 5.055, 8.202], [1.718, 3.583, 6.396], [4.035, 4.759, 1.152], [3.154, 3.357, 9.716], [1.102, 0.905, 6.296], [0.586, 6.685, 6.225], [2.952, 8.794, 10.523], [7.686, 6.501, 9.461], [5.627, 6.752, 1.072], [3.574, 1.882, 7.452], [8.973, 1.865, 1.857], [3.526, 6.367, 9.763], [0.53, 0.826, 2.809], [9.389, 4.792, 0.983], [1.844, 9.093, 2.194], [8.41, 3.882, 9.374], [6.386, 8.182, 7.714], [0.622, 9.432, 7.483], [3.755, 0.415, 9.577], [7.623, 0.465, 4.652], [9.667, 10.327, 5.957], [1.104, 5.307, 10.765], [1.971, 1.088, 0.645], [10.712, 2.795, 10.259], [5.757, 4.533, 9.732]], "Si": [[2.897, 7.755, 9.321], [4.703, 5.886, 2.114], [0.505, 10.301, 6.15], [4.559, 0.853, 8.227], [7.778, 7.138, 5.455], [9.454, 2.604, 9.219], [8.63, 10.053, 4.721], [9.214, 9.019, 1.965], [0.906, 5.802, 9.286], [7.36, 8.054, 9.007]], "Sr": [[1.318, 7.07, 3.625], [3.947, 3.163, 5.115], [7.743, 0.112, 7.707], [6.825, 1.027, 0.519], [5.146, 10.381, 4.024]], "Zr": [[7.316, 4.856, 0.3], [6.082, 3.567, 7.825], [3.187, 10.096, 1.076], [10.443, 1.088, 0.891], [9.823, 3.249, 3.255], [10.423, 7.786, 7.627]]}}, "structure_relaxed_by_dft": {"cubic_cell_side_angstrom": 10.822, "positions_angstrom": {"Al": [[4.45, 6.803, 4.825], [9.28, 6.031, 2.462], [4.832, 8.767, 7.096], [2.887, 3.503, 7.885], [6.953, 2.153, 4.544], [0.107, 4.113, 0.608], [6.183, 8.42, 0.984], [4.099, 4.833, 10.205], [7.056, 5.205, 3.774], [8.475, 5.452, 8.198], [1.77, 5.449, 6.399], [0.324, 2.438, 6.382], [3.286, 1.815, 10.502], [2.021, 1.866, 2.384], [1.459, 10.29, 3.388], [4.86, 3.012, 2.141]], "O": [[7.831, 3.605, 4.002], [3.068, 5.83, 5.31], [5.621, 1.943, 3.436], [5.103, 10.51, 7.211], [8.529, 6.364, 4.251], [6.475, 3.38, 1.203], [4.47, 1.714, 0.924], [8.616, 6.848, 6.819], [10.55, 5.084, 3.262], [9.973, 7.555, 1.99], [9.802, 10.001, 0.854], [8.812, 1.219, 9.749], [7.678, 8.751, 5.182], [9.988, 2.532, 7.698], [7.603, 8.851, 1.905], [6.216, 2.378, 6.101], [5.951, 1.596, 8.765], [4.306, 4.381, 7.291], [10.245, 2.522, 4.94], [0.625, 2.996, 1.833], [4.56, 8.43, 5.406], [9.506, 9.662, 3.434], [1.221, 7.4, 9.096], [6.622, 8.882, 10.176], [10.195, 5.839, 8.672], [3.416, 8.279, 7.914], [3.949, 6.915, 3.083], [3.17, 3.049, 2.884], [5.062, 9.63, 1.62], [8.753, 8.766, 8.572], [7.554, 5.758, 2.16], [5.361, 4.789, 3.218], [6.265, 6.377, 5.075], [1.15, 9.487, 4.886], [2.973, 0.368, 3.105], [7.455, 4.635, 7.078], [1.822, 5.051, 8.175], [1.702, 3.587, 6.364], [4.031, 4.737, 1.142], [3.141, 3.359, 9.681], [1.122, 0.908, 6.313], [0.561, 6.688, 6.212], [2.955, 8.782, 10.508], [7.668, 6.491, 9.452], [5.617, 6.734, 1.048], [3.604, 1.913, 7.421], [8.953, 1.853, 1.835], [3.519, 6.358, 9.73], [0.516, 0.819, 2.802], [9.372, 4.779, 0.989], [1.844, 9.074, 2.196], [8.401, 3.884, 9.367], [6.346, 8.117, 7.688], [0.651, 9.415, 7.509], [3.733, 0.42, 9.533], [7.63, 0.468, 4.642], [9.666, 10.273, 5.962], [1.116, 5.307, 10.762], [1.947, 1.085, 0.632], [10.704, 2.801, 10.239], [5.743, 4.516, 9.698]], "Si": [[2.887, 7.751, 9.301], [4.698, 5.871, 2.101], [0.534, 10.271, 6.167], [4.562, 0.855, 8.199], [7.752, 7.114, 5.455], [9.443, 2.612, 9.204], [8.627, 10.019, 4.718], [9.208, 8.978, 1.955], [0.901, 5.796, 9.28], [7.327, 8.037, 8.98]], "Sr": [[1.312, 7.06, 3.609], [3.932, 3.151, 5.084], [7.748, 0.139, 7.684], [6.804, 1.013, 0.531], [5.141, 10.351, 4.017]], "Zr": [[7.307, 4.853, 0.296], [6.036, 3.563, 7.801], [3.185, 10.086, 1.084], [10.429, 1.071, 0.861], [9.798, 3.206, 3.253], [10.394, 7.784, 7.628]]}}, "run_times": ["melt and quench on the learned potential PET-MAD-S 1.6 (with VASP's single points, to correct its pressure), 6 runs (96 to 104 atoms): 5,725 to 6,380 s each on 4 vCPUs (AMD EPYC).", "r²SCAN+rVV10 relaxation in VASP, 6 runs (96 to 104 atoms): 234 to 790 s each on 16 vCPUs (AMD EPYC, Intel Xeon).", "r²SCAN response to a field in VASP, 4 runs (96 to 103 atoms): 1,134 to 2,473 s each on 16 vCPUs (AMD EPYC, Intel Xeon).", "r²SCAN+rVV10 force constants in VASP, 4 runs (96 to 103 atoms): 555 to 855 s each on 16 vCPUs (AMD EPYC).", "r²SCAN+rVV10 elastic constants in VASP, 6 runs (96 to 104 atoms): 837 to 1,039 s each on 16 vCPUs (AMD EPYC, Intel Xeon).", "HSE06 levels in VASP, 4 runs (96 to 103 atoms): 161 to 220 s each on 16 vCPUs (AMD EPYC).", "r²SCAN optical spectrum in VASP, 4 runs (96 to 103 atoms): 470 to 959 s each on 16 vCPUs (AMD EPYC, Intel Xeon)."]}